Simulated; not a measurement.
{"formula": "K3Ce2NpN6", "space_group": "C2/m", "property": "orbital make-up of the electronic states", "method": {"name": "r²SCAN, with Löwdin's projections of the states", "program": "our DFT code", "known_error": "In our tests on 61 crystals, our DFT code and VASP agreed within 0.05 eV on a centre and 1 point on a share nine times in ten, but another choice of orbitals often changes a share by 10 to 60% of itself, and typically moves a centre by 0.1 eV, or by 0.3 for an early metal's d and 0.7 for a metal's p."}, "notes": ["Our DFT code projects the states on free atoms' orbitals, made orthogonal by Löwdin's method, and our own script averages over energy, so counts and shares are approximate.", "A shell's centre is the mean energy of the middle 80% of its filled states, over all its element's atoms, and its marks are the means around their 10% and 90% points. Its count includes its share of the bonds, so a formally empty shell has one too.", "What a shell has below the lowest energy that is counted, as in the 2s bands of N, O and F, is left out, so its count can be short.", "Energies are from the valence-band top, and states are counted down to −12 eV, or −17 for K 3p. A shell may have gaps between its marks, so its centre is a mean and needn't be a level. Weight in a distant band can pull a mark far out, and the centre too.", "In reality the 5f states of Np are much changed by spin–orbit coupling and by correlation, which are left out, so their figures are only a rough guide.", "The shares of the highest filled and the lowest empty state are means over any states that are degenerate with them. Those within 0.3 eV can differ, since a flatter band nearby can outweigh that state.", "The rest of the states lies in shells that aren't named, such as most elements' outer s, or in no orbital, as between the atoms. Most metals' empty p shells aren't projected on, so their neighbours' counts and shares take in part of that weight.", "The d shells of Ce and Np are wide enough to take in part of the neighbours' states, so their weight in the filled states can be too high.", "These states are calculated without spin–orbit coupling, which would split Ce 4f.", "The remaining notes are on the crystal's structure and ground state.", "With spin–orbit coupling a gap in r²SCAN is usually too narrow, so it needn't be nearer the real one than the gap without."], "values": {"filled_shells": {"K 3p": {"electrons_per_atom": 6.0, "centre_eV": -14.04, "lower_mark_eV": -14.4, "upper_mark_eV": -13.8}, "Ce 5d": {"electrons_per_atom": 1.7, "centre_eV": -2.11, "lower_mark_eV": -6.3, "upper_mark_eV": -0.7}, "Ce 4f": {"electrons_per_atom": 1.0, "centre_eV": -0.83, "lower_mark_eV": -2.2, "upper_mark_eV": -0.2}, "Np 6d": {"electrons_per_atom": 1.9, "centre_eV": -2.57, "lower_mark_eV": -3.2, "upper_mark_eV": -1.4}, "Np 5f": {"electrons_per_atom": 3.7, "centre_eV": -1.36, "lower_mark_eV": -2.6, "upper_mark_eV": -0.6}, "N 2p": {"electrons_per_atom": 3.9, "centre_eV": -1.61, "lower_mark_eV": -2.9, "upper_mark_eV": -0.4}}, "shares_within_0.3_eV_of_the_valence_band_top_percent": {"N 2p": 71, "Ce 4f": 15, "Ce 5d": 3, "Np 5f": 2, "the rest": 8}, "shares_within_0.3_eV_of_the_conduction_band_bottom_percent": {"Np 5f": 89, "Ce 4f": 6, "N 2p": 2, "Ce 5d": 1, "the rest": 2}, "shares_of_the_highest_filled_state_percent": {"N 2p": 73, "Ce 4f": 22, "the rest": 4}, "shares_of_the_lowest_empty_state_percent": {"Np 5f": 82, "Ce 4f": 15, "N 2p": 1, "the rest": 3}}, "structure": {"cell": {"a": 6.161, "b": 10.674, "c": 6.671, "beta": 107.95}, "sites": [["K", "2a", 0, 0, 0], ["K", "4g", 0, 0.3347, 0], ["Ce", "4h", 0, 0.1667, 0.5], ["Np", "2d", 0, 0.5, 0.5], ["N", "4i", 0.2516, 0, 0.6633], ["N", "8j", 0.2061, 0.3484, 0.664]], "relaxed_in": "r²SCAN", "starting_structure": "a calculated one from the Alexandria database"}, "ground_state": {"method": "r²SCAN", "program": "our DFT code", "energy_above_hull_meV_per_atom": 23, "magnetic_order": "none"}, "notes_on_the_results": {"notes": ["The highest energy at which K 3p holds most of the states is −13.77 eV, and the next band begins 0.40 eV above that.", "The remaining notes are on the crystal's structure and ground state.", "At its size, the gap in r²SCAN is typically 20 to 40% too narrow, by our tests, and can be under half the real one."]}, "run_times": {"this_property": ["Our DFT code, r²SCAN single point with density of states (12 atoms, 100 k-points, 1,089-point k-mesh for the density of states): 50 s on 16 vCPUs (Intel Xeon)."]}}